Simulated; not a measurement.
{"formula": "AuCrSe4", "space_group": "P2/m", "property": "lattice thermal conductivity", "of": {"temperature_K": 300}, "method": {"name": "the phonons' Boltzmann equation with three-phonon, four-phonon and isotope scattering but none by spins, and wave-like tunnelling between branches, on forces from r²SCAN", "program": "The DFT code, phono3py 4.13 and FourPhonon 1.3, with our own scripts for the force constants", "known_error": "In our test of r²SCAN near 300 K on 44 crystals that are bonded in three dimensions, it lay typically 13% above single crystals' measured values and 50% above polycrystals', and one in ten was off by a factor of 2. None of those was a metal or a magnet, or held hydrogen."}, "notes": ["The conductivity is a mean over directions, for the perfect lattice as it is at 0 K, whether or not that survives to this temperature.", "The force constants were fitted to the forces in 118 randomly displaced supercells, without the long-range forces of Born charges, for which the crystal's gap in r²SCAN is too narrow.", "The forces are those of the antiferromagnetic state that was calculated, at 0 K. Heat that the spins carry is left out, and so is their scattering of phonons. That scattering would lower the lattice's part, above all where the spins are disordered. In our test at 300 K, MnF₂, MnO and MnTe, and NiO and Fe₂O₃ with a U, came out at 0.7 to 1.4 times their measured conductivities, but Cr₂O₃ at 3.4 times.", "The strongest bonds set the cubic forces' share, which says little of a loosely held atom.", "The carriers' medians are weighted by the heat that each mode carries, and that of the free path needn't be the product of the other two. These medians follow whichever modes still carry the heat, so more scattering can raise them.", "The carriers' speed along a direction is only its part that way, and the figures that name no direction are of the mean.", "Branches are counted from the lowest at each wavevector.", "The phonons' mesh has 1,989 wavevectors, and a listed mode's share of the heat is that of all its equivalent wavevectors together. The modes nearest Γ also stand for the longer waves that the mesh misses, so their shares, and those of the lowest frequencies, depend on the mesh.", "The grains' walls are taken to scatter every phonon. The values by axis within one grain include tunnelling.", "The crystal is taken as perfectly ordered, and any mixing of its elements on one kind of site, as in a solid solution, would usually lower the conductivity, and greatly if their masses differ widely.", "An element's sites are numbered in the order in which the structure lists them.", "The heat capacity and the diffusivity too are the vibrations' alone.", "Wavevectors q are in the reciprocal axes of the conventional cell.", "The values leave out spin–orbit coupling.", "The remaining notes are on the crystal's structure and ground state.", "r²SCAN can choose the wrong magnetic order, or give one to a crystal that really has none."], "caution": "The crystal's structure or ground state is in some doubt; see the notes after the results.", "structure": {"cell": {"a": 5.088, "b": 3.716, "c": 7.206, "beta": 91.69}, "sites": [["Au", "1a", 0, 0, 0], ["Cr", "1f", 0, 0.5, 0.5], ["Se", "2m", 0.3089, 0, 0.3961], ["Se", "2n", 0.2089, 0.5, 0.8244]], "relaxed_in": "r²SCAN", "starting_structure": "a calculated one, made by putting other elements into a structure from the Materials Project or the Crystallography Open Database and relaxing it with the learned potential PET-OMat"}, "values": {"conductivity_W_per_m_K": 12, "conductivity_by_axis_W_per_m_K": {"a": 5.2, "b": 23, "c": 6.8}, "isotopically_pure_conductivity_W_per_m_K": 12, "conductivity_in_100_nm_grains_W_per_m_K": 6.8, "conductivity_by_axis_within_one_100_nm_grain_W_per_m_K": {"a": 2.7, "b": 14, "c": 3.9}, "frequency_below_which_heat_is_carried_in_100_nm_grains_cm-1": {"50%": 64, "90%": 108}, "percent_of_heat_by_the_lowest_three_branches_in_100_nm_grains": 68, "lattice_thermal_diffusivity_mm2_per_s": 6.8, "isochoric_heat_capacity_MJ_per_m3_K": 1.73, "heat_carriers": {"median_free_path_nm": 63, "median_speed_km_per_s": 1.8, "median_lifetime_ps": 34, "percent_of_heat_capacity_that_carries_half_the_heat": 3.8}, "heat_carriers_along_the_best_direction": {"median_speed_km_per_s": 1.7, "median_lifetime_ps": 32, "percent_of_heat_capacity_that_carries_half_the_heat": 3.2}, "heat_carriers_along_the_worst_direction": {"median_speed_km_per_s": 1.1, "median_lifetime_ps": 50, "percent_of_heat_capacity_that_carries_half_the_heat": 0.84}, "frequency_below_which_heat_is_carried_cm-1": {"50%": 52, "90%": 97}, "percent_of_heat_by_frequency_cm-1": {"0 to 20": 10, "20 to 40": 24, "40 to 60": 26, "60 to 80": 20, "80 to 100": 11, "100 to 120": 5, "over 120": 4}, "percent_of_heat_by_branch": {"1": 22, "2": 30, "3": 26, "4": 6, "5": 6, "6": 4, "7 to 18": 5}, "modes_that_carry_the_most_heat": [{"branch": 3, "at": "q = (0, 1/17, 0)", "equivalent_wavevectors": 2, "frequency_cm-1": 23, "speed_km_per_s": 4.3, "lifetime_ps": 170, "percent_of_heat": 1.6}, {"branch": 3, "at": "q = (0, 1/17, 1/9)", "equivalent_wavevectors": 4, "frequency_cm-1": 28, "speed_km_per_s": 3.9, "lifetime_ps": 86, "percent_of_heat": 1.2}, {"branch": 3, "at": "q = (1/13, 0, 0)", "equivalent_wavevectors": 2, "frequency_cm-1": 16, "speed_km_per_s": 3.1, "lifetime_ps": 250, "percent_of_heat": 1.2}, {"branch": 1, "at": "q = (1/13, 1/17, 0)", "equivalent_wavevectors": 4, "frequency_cm-1": 14, "speed_km_per_s": 2.1, "lifetime_ps": 220, "percent_of_heat": 0.9}, {"branch": 2, "at": "q = (0, 0, 1/9)", "equivalent_wavevectors": 2, "frequency_cm-1": 11, "speed_km_per_s": 2.2, "lifetime_ps": 340, "percent_of_heat": 0.9}, {"branch": 3, "at": "q = (0, 0, 1/9)", "equivalent_wavevectors": 2, "frequency_cm-1": 16, "speed_km_per_s": 3.1, "lifetime_ps": 160, "percent_of_heat": 0.8}, {"branch": 2, "at": "q = (1/13, 1/17, 0)", "equivalent_wavevectors": 4, "frequency_cm-1": 17, "speed_km_per_s": 2.3, "lifetime_ps": 160, "percent_of_heat": 0.7}, {"branch": 3, "at": "q = (1/13, 1/17, 0)", "equivalent_wavevectors": 4, "frequency_cm-1": 27, "speed_km_per_s": 3.8, "lifetime_ps": 55, "percent_of_heat": 0.7}], "heat_capacity_weighted_anharmonic_linewidth_percent_of_frequency": 0.65, "cubic_forces_at_classical_thermal_displacements_percent_of_harmonic": 17, "four_phonon_percent_of_heat_carrying_phonons_scattering": 6, "tunnelling_percent_of_conductivity": 0}, "ground_state": {"method": "r²SCAN", "program": "dft", "energy_above_hull_meV_per_atom": 0, "magnetic_order": "antiferromagnetic"}, "notes_on_the_results": {"notes": ["The conductivity would be 7% higher without four-phonon scattering, and 6% lower in the relaxation-time approximation.", "Our own correction for the longest sound waves, which phono3py's mesh samples poorly, gives 6% of the conductivity.", "By the fitted force constants, the lowest optical mode at Γ is 66 cm⁻¹, moving the atoms mostly along b, with 61% of its kinetic energy on Se (51% on Se1), 28% on Au and 11% on Cr; and the lowest mode of the waves that double the cell, at q = (1/2, 0, 1/2), is 28 cm⁻¹, moving the atoms mostly along a, with 55% of its kinetic energy on Au and 45% on Se (32% on Se2 and 14% on Se1). Under 40 cm⁻¹ the fit can be off by tens of cm⁻¹, and can hide a weak instability. A mode can be low because its atoms are heavy, so these shares needn't show which atom is held most loosely.", "A separate calculation of its harmonic spectrum, by frozen waves, found no imaginary mode at its own wavevectors.", "The remaining notes are on the crystal's structure and ground state.", "Calculated moments can open a gap as narrow as this crystal's in one that is really a metal, as r²SCAN's do in TaSe₂, though a real gap may also be wider."]}, "run_times": {"this_property": ["Drawing of randomly displaced supercells: 1 s on 4 vCPUs (AMD EPYC).", "r²SCAN single point, 122 runs (spin-polarised): from 39 s (36 atoms, 21 k-points) to 3.4 min (60 atoms, 32 k-points) on 16 vCPUs, summing to 3.2 h.", "phono3py and FourPhonon, phonon Boltzmann transport with three-phonon scattering and randomly sampled four-phonon processes, after a fit of force constants to given forces (6 atoms, 1,989 three-phonon q-points): 7.5 min on 16 vCPUs (AMD EPYC).", "Together these used 53 vCPU-hours."]}}